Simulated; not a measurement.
{"formula": "LaIn3", "space_group": "Pm-3m", "property": "sound speeds, the Debye temperature, and rough estimates of the thermal conductivity", "method": {"name": "Christoffel's equation for sound, starting from the crystal as relaxed in BLYP", "program": "dft", "run_in": "BLYP", "by_quantity": ["Debye temperature, longitudinal speed of sound, transverse speed of sound: BLYP, from the elastic constants"], "in_general": "The elastic constants, from strained cells in the ground state's own method, give the speeds and the Debye temperature. Cahill's model gives the conductivity of a glass, and Slack's formula a rough one for the crystal, with no scattering calculated and the anharmonicity guessed from Poisson's ratio. In our test on 51 measured crystals, with r²SCAN's elastic constants, Slack's was typically off by a factor of 2.6, either way. The ground state's own program gives the stresses. Our own scripts fit the elastic constants to them, and apply the published formulas."}, "values": {"longitudinal_sound_speed_of_a_polycrystal_in_km/s": 3.08, "shear_sound_speed_of_a_polycrystal_in_km/s": 1.65, "Debye_mean_of_the_sound_speeds_in_km/s": 1.84, "highest_sound_speed_in_any_direction_in_km/s": 3.12, "lowest_sound_speed_in_any_direction_in_km/s": 1.58, "acoustic_impedance_of_a_polycrystal_in_MRayl": 20.7, "Debye_temperature_from_the_elastic_constants_in_K": 177, "least_lattice_thermal_conductivity_at_300_K_by_Cahill's_model_in_W/(m_K)": 0.36, "lattice_thermal_conductivity_at_300_K_by_Slack's_formula_in_W/(m_K)": null}, "structure": {"cell": {"a": 4.925}, "sites": [["La", "1a", 0, 0, 0], ["In", "3c", 0, 0.5, 0.5]], "relaxed_in": "BLYP", "starting_structure": "a calculated one from the Materials Project"}, "notes_on_the_results": {"notes": ["Sound, from the elastic constants by the DFT code's BLYP: in a polycrystal 3.08 km/s lengthwise and 1.65 in shear, from a bulk modulus of 39.5 GPa, a shear modulus of 18.3 GPa and a density of 6.72 g/cm³. Its acoustic impedance is 20.7 MRayl.", "The three waves' speeds in km/s are 3.03, 1.71 and 1.71 along a. Over all directions they range from 1.58 to 3.12.", "Debye temperature: 177 K, from a mean speed of 1.84 km/s, which is over the single crystal's directions and weights the slowest waves most.", "Cahill's model gives 0.36 W/(m K) at 300 K for the conductivity that its lattice would have as a glass, which is roughly the least that it could have.", "In BLYP it is a metal, whose electrons carry and scatter heat, so Slack's estimate is left out."]}, "run_times": {"this_calculation": ["BLYP relaxation in a fixed cell for the elastic constants, 2 runs (4 atoms, 15×15×15 k-mesh, 1 step): 7 to 9 s each on 16 vCPUs (Intel Xeon)."]}}